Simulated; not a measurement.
{"material": "amorphous B₄₀Mo₃₄W₁₆Si₁₀", "nominal_atomic_percent": {"B": 40.0, "Mo": 34.0, "Si": 10.0, "W": 16.0}, "how_its_cells_were_made": "The learned potential PET-MAD-S 1.6 cooled 6 melts of about 100 atoms (starting temperature 4100 to 4500 K) at 110 to 120 K/ps, with its pressure corrected to DFT's, to 45% of their starting temperature, and then to 300 K in a few ps. VASP, in r²SCAN at one k-point, without spin, then relaxed each glass's atoms and volume at 0 K. So fast a quench leaves more disorder than a real glass has, and the composition may really crystallise or unmix.", "cell": "Number 2 of 6. One cell's values scatter about the glass's.", "atoms_in_the_cell": {"B": 40, "Mo": 34, "Si": 10, "W": 16}, "structure": {"method": "A learned potential's quench, relaxed in r²SCAN by VASP.", "cubic_cell_side_angstrom": 10.518, "positions_angstrom": {"B": [[2.21, 1.31, 7.9], [1.7, 4.07, 10.06], [2.34, 7.51, 6.19], [7.08, 2.9, 1.09], [9.81, 5.3, 5.11], [8.12, 3.86, 10.43], [0.75, 8.31, 3.55], [5.66, 9.62, 1.82], [4.71, 4.92, 4.33], [1.81, 5.92, 6.93], [9.19, 1.08, 4.85], [10.49, 6.34, 6.53], [1.61, 5.97, 10.16], [4.39, 0.7, 5.71], [4.42, 5.71, 2.84], [2.8, 6.21, 2.87], [9.95, 1.99, 3.52], [3.98, 9.95, 1.14], [7.46, 7.99, 3.7], [9.3, 6.74, 1.25], [6.24, 0.23, 3.17], [5.72, 5.82, 1.48], [7.84, 4.21, 8.79], [3.6, 2.61, 1.82], [6.03, 8.89, 3.53], [2.54, 1.43, 3.17], [2.5, 7.93, 3.19], [10.41, 7.07, 10.12], [0.99, 8.47, 10.48], [2.09, 8.58, 4.74], [8.3, 4.92, 4.23], [4.64, 3.26, 7.99], [9.36, 3.41, 7.73], [3.61, 9.17, 8.51], [4.9, 2.41, 6.26], [5.48, 5.89, 5.74], [3.18, 1.01, 1.05], [8.81, 2.71, 9.25], [2.81, 2.95, 7.66], [1.11, 2.33, 3.75]], "Mo": [[2.35, 10.43, 9.68], [4.06, 7.24, 4.69], [5.35, 9.28, 10.02], [5.93, 5.16, 7.81], [0.01, 8.47, 5.68], [7.2, 7.85, 1.54], [6.48, 6.17, 3.7], [1.52, 7.72, 8.22], [7.81, 10.49, 1.15], [4.41, 7.73, 1.92], [1.09, 6.98, 1.68], [0.59, 2.46, 8.98], [3.35, 2.55, 9.84], [8.44, 5.35, 6.95], [6.4, 3.84, 5.19], [3.16, 5.22, 8.69], [6.77, 9.89, 7.9], [6.71, 0.84, 5.5], [3.91, 9.96, 3.69], [1.87, 9.73, 1.85], [8.85, 3.13, 5.48], [1.37, 2.38, 1.38], [7.67, 2.09, 3.12], [9.32, 7.95, 8.02], [8.84, 0.5, 8.97], [9.31, 6.94, 3.53], [8.23, 6.14, 9.87], [5.38, 1.28, 1.3], [4.71, 1.95, 3.97], [2.5, 1.88, 5.61], [4.5, 0.88, 7.88], [7.17, 8.03, 5.8], [6.98, 2.53, 7.63], [9.25, 2.35, 0.96]], "Si": [[6.85, 7.41, 8.22], [8.0, 8.79, 9.9], [8.75, 10.02, 6.4], [5.09, 9.33, 5.93], [0.02, 0.28, 0.31], [9.92, 9.18, 2.08], [5.24, 6.52, 10.03], [0.12, 1.52, 6.44], [0.42, 10.08, 8.05], [6.47, 1.28, 9.67]], "W": [[4.41, 7.42, 7.49], [2.64, 3.97, 3.54], [3.07, 7.76, 10.25], [10.45, 4.78, 0.65], [8.35, 9.86, 3.81], [3.61, 4.53, 6.13], [5.72, 4.02, 10.2], [3.19, 4.95, 1.03], [0.17, 5.32, 8.56], [1.39, 6.22, 4.61], [5.46, 3.83, 2.43], [0.78, 0.13, 4.21], [2.59, 9.83, 6.57], [10.3, 4.13, 3.22], [7.98, 4.9, 1.88], [0.75, 4.02, 6.3]]}}, "density": {"method": "The volume that VASP's r²SCAN gave after the learned potential's quench.", "known_error": "Against 31 measured amorphous metals it was 3% high on average, and its root-mean-square error in a change was 9%.", "g_per_cm3": 9.87}, "resistivity": {"method": "Calculated by the Kubo–Greenwood formula, in r²SCAN without spin, by our plane-wave PAW DFT code, at 500 eV on a shifted 3×3×3 mesh. The formula's delta function is broadened to a half-width of 0.1 eV at 1/e of its height. The conductivity is averaged over the axes. The structure is VASP's relaxed one, with no thermal motion, so the temperature enters only by the Fermi function. Spin–orbit coupling, localisation beyond the cell, and a real sample's impurities, voids and surfaces are left out.", "known_error": "It narrowly missed our bar on 93 measured amorphous metals with under 40% of Mn, Fe and Co. It was about 10% low on average, and the root-mean-square error of the logarithm was 26% (32% among films), against 53% for one constant. By a split made afterwards, the 71 that are based on transition metals give 21% against 28%, with 83% of clearly different pairs in the right order, where our bar is 85%. All ten that measure over 300 µΩ cm came out at 0.4 to 0.7 of that. Only one of the 93 held nitrogen, and none was a boride or phosphide of an early transition metal.", "cautions": ["Some of these results are doubtful; see the notes after them."], "at_300_k_microohm_cm": 174.0, "at_other_broadenings_microohm_cm": {"0.05 eV": 179.0, "0.2 eV": 161.0, "0.4 eV": 148.0}, "notes_on_the_results": {"cautions": ["In this cell, the program found no broadening at which the conductivity is level at 300 K.", "Among the checked alloys that were calculated at 100 to 200 µΩ cm, one constant did as well as this method (22%), so a small difference from another such alloy may not be real."]}}, "density_of_states": {"method": "Our sums over the same levels, in r²SCAN without spin, by our plane-wave PAW DFT code, each broadened by exp(−x²/s²) with s = 0.15 eV, and counting both spins.", "known_error": "It wasn't checked against measurements. A measured Sommerfeld coefficient is larger than the bare one, by the electrons' coupling to vibrations and spins.", "at_the_fermi_level_per_ev_and_atom": 0.41}, "run_times": ["r²SCAN ground state and Kubo–Greenwood sums in our DFT code (100 atoms): 95 s on 16 vCPUs (AMD EPYC)."]}